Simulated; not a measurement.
{"formula": "Sc4CoRh3", "space_group": "P4/mmm", "property": "magnetic moments under pressure", "method": {"name": "r²SCAN, from cells of slightly less and more volume with the shape and atoms relaxed, at 0 K", "program": "dft", "known_error": "In our tests of r²SCAN on three strongly magnetic metals, the net moment's fall with pressure was within 12% of the measured one in two of them, but three times too small in YFe₂, and in 29 crystals whose d ln m/d ln V was 1 or more, another meta-GGA found no magnetic order in half, and typically differed by a factor of two in the rest."}, "notes": ["The remaining notes are on the crystal's structure and ground state.", "r²SCAN can give a metal moments that are too large, or that the real one lacks, and can choose the wrong order."], "caution": "The crystal's structure or ground state is in some doubt; see the notes after the results.", "values": {"log_moment_slope_with_log_volume": 2.77, "hydrostatic_bulk_modulus_GPa": 134}, "structure": {"cell": {"a": 3.192, "c": 12.792}, "sites": [["Sc", "2g", 0, 0, 0.1203], ["Sc", "2g", 0, 0, 0.3734], ["Co", "1c", 0.5, 0.5, 0], ["Rh", "1d", 0.5, 0.5, 0.5], ["Rh", "2h", 0.5, 0.5, 0.2483]], "relaxed_in": "r²SCAN", "starting_structure": "a guess, made by putting other elements into another crystal's structure, and relaxing or resizing it with learned potentials"}, "ground_state": {"method": "r²SCAN", "program": "dft", "energy_above_hull_meV_per_atom": 0, "magnetic_order": "ferromagnetic", "kind_of_order_is_decided_in_this_method": false}, "notes_on_the_results": {"notes": ["With 2% less and more volume (steps of 0.02 in ln V), and the shape and atoms relaxed, in the same magnetic order, the pressure changes by +2.80 and −2.57 GPa, which is a bulk modulus of 134 GPa. Each 1% of volume changes a by 0.31% and c by 0.39%.", "The integral of the spin density's size, which is 0.30 μB per atom, changes by −5.66% when squeezed and by +5.44% when stretched, so d ln m/d ln V is 2.77. The net moment changes by −0.019 and +0.017 μB per formula unit.", "The remaining notes are on the crystal's structure and ground state.", "The magnetic order is undecided, since the lowest states are too close to rank with confidence."]}, "run_times": {"this_property": ["r²SCAN relaxation in a fixed cell, 7 runs (8 atoms, 676 k-points, spin-polarised): from 11 s (2 steps) to 27 s (3 steps) on 16 vCPUs, summing to 2.1 min."]}}